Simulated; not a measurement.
{"formula": "SmCoC2", "space_group": "Amm2", "property": "electron–phonon coupling and superconductivity", "method": {"name": "Harmonic phonons and their coupling to the electrons by linear response in r²SCAN, without spin–orbit coupling, and then the isotropic Eliashberg equations, with an assumed μ* of 0.13, the conventional value (arXiv:cond-mat/9604124), which we take at the phonons' root mean square energy", "program": "our DFT code", "known_error": "In our tests on 39 superconductors it gave 0.3 to 5.5 times the measured transition temperature, and typically 1.3 times, on 20 its λ was typically 1.5 times the value inferred from experiment, and a few metals that hardly superconduct, or don't, got transitions of up to 12 K, but no crystal in those tests has 4f moments."}, "notes": ["The mesh of phonons stands for a supercell 11 Å wide. The electrons' smearing of 0.4 eV, with which the phonons were calculated, can hide a weak charge-density wave. For the sums over the Fermi surface, the phonons and their coupling were interpolated onto a much denser mesh.", "The 4f moments of Sm, which would break the pairs and could remove any transition, are left out.", "A transition temperature of zero means that none was found down to 0.1 K.", "The remaining notes are on the crystal's structure and ground state.", "A real form can lie above another if it is made at high pressure or temperature. DFT can also misrank two forms, as r²SCAN puts rutile above anatase, and hcp Co above bcc.", "Sm is calculated as trivalent, with its 4f electrons held in the core, so their moment and levels are left out. Its PAW file is pslibrary's, regenerated with an added f projector that was set by agreement with VASP.", "r²SCAN puts the magnetic metals Cr, Fe and Co too low in energy beside many of their compounds, so one that has been made can seem unstable, most of all where that element is among its competing phases."], "caution": "Some of these results are doubtful; see the notes after them.", "values": {"electron_phonon_coupling_lambda": 0.25, "lambda_by_the_element_that_moves": {"Sm": 0.06, "Co": 0.09, "C": 0.1}, "three_lowest_branches_share_of_lambda_percent": 23, "most_strongly_coupled_share_of_the_zone_that_gives_half_of_lambda_percent": 22, "superconducting_temperature_without_4f_moments_K": 0.0, "superconducting_temperature_at_other_mu_star_without_4f_moments_K": {"0.10": 0, "0.16": 0}, "superconducting_temperature_anisotropic_without_4f_moments_K": 0.0, "sommerfeld_coefficient_with_phonon_enhancement_mJ_per_K2_per_mol_of_formula_units": 3.7, "states_of_both_spins_at_fermi_level_per_eV_per_atom": 0.32, "plasma_energy_eV": 2.1, "root_mean_square_fermi_speed_1e6_m_per_s": 0.26, "coupling_weighted_logarithmic_mean_phonon_energy_meV": 30, "coupling_weighted_root_mean_square_phonon_energy_meV": 44, "lambda_times_mean_square_phonon_energy_meV2": 500, "phonon_energy_below_which_half_of_lambda_lies_meV": 28, "highest_phonon_energy_meV": 160}, "structure": {"cell": {"a": 3.715, "b": 4.489, "c": 6.015}, "sites": [["Sm", "2a", 0, 0, 0], ["Co", "2b", 0.5, 0, 0.386], ["C", "4e", 0.5, 0.1531, 0.6932]], "relaxed_in": "r²SCAN", "starting_structure": "a calculated one from the Materials Project"}, "ground_state": {"method": "r²SCAN", "program": "our DFT code", "energy_above_hull_meV_per_atom": 16, "magnetic_order_without_4f_moments": "none"}, "notes_on_the_results": {"notes": ["The density of states is averaged over much less than 0.1 eV, and a mean over that range differs from it.", "With an eighth of the points on the mesh for the Fermi surface, λ comes out within 1%. The full mesh's density of states is within 3% of the converged one. The phonons' own mesh wasn't refined. The phonons were calculated directly at none of the wavevectors that would double the primitive cell, so an instability there could be missed.", "The remaining notes are on the crystal's structure and ground state.", "The crystal lies 16 meV per atom above another structure of this formula, one from the Materials Project in space group Cc."]}, "run_times": {"this_property": ["Our DFT code, r²SCAN single point (4 atoms, 180 k-points): 6 s on 4 vCPUs (Intel Xeon).", "Our DFT code, r²SCAN relaxation (4 atoms, 720 k-points, 4 steps): 16 s on 4 vCPUs (Intel Xeon).", "Our DFT code, r²SCAN relaxation (4 atoms, 4,050 k-points, 4 steps): 40 s on 16 vCPUs (Intel Xeon).", "Our DFT code, r²SCAN DFPT electron–phonon coupling with its ground state, Boltzmann resistivity and Eliashberg equations (4 atoms, 9×9×9 k-mesh, 3×3×3 q-mesh, 22×22×22 fine k- and q-mesh): 19 min on 16 vCPUs (Intel Xeon).", "Together these used 5.3 vCPU-hours."]}}